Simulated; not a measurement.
{"formula": "LuYO2(O2)", "space_group": "Cm", "property": "quasiparticle band gap", "method": {"name": "G₀W₀ from r²SCAN with the DFT code's correction for the incomplete basis and the self-energy's off-diagonal terms, without phonons or spin–orbit coupling, but for the values that name the coupling", "program": "The DFT code, with the basis correction and the off-diagonal terms from", "known_error": "In our tests on 3 compounds of Lu, G₀W₀ from r²SCAN with the basis correction and the self-energy's diagonal alone was 0.5 eV (8%) wider than the one measured band gap, of 5.79 eV. It lay from 0 to 0.12 eV below the 2 measured optical gaps, which excitons can lower, and differed from them by 4% in the median. Spin–orbit coupling was included in 2 of those tests. This record also has the off-diagonal terms, which usually narrow the gaps of Lu's oxides. With them and with spin–orbit coupling, in one compound of Lu, G₀W₀ from r²SCAN was 0.1 eV (1%) wider than the one measured band gap, of 5.79 eV."}, "notes": ["For the gap with spin–orbit coupling, each band edge is moved as the coupling moves it in r²SCAN.", "r²SCAN puts lutetium's filled 4f level too high, so the change that the coupling makes there may be far too large.", "Excitons absorb light below this gap: by some tens of meV in a covalent semiconductor, by up to several tenths of an eV in an oxide, and by 1 to 4 eV where molecular ions or separate groups, such as NO₂⁻ or VO₄³⁻, hold them.", "Coordinates of k are in the reciprocal axes of the conventional cell."], "caution": "Some of these results are doubtful; see the notes after them.", "structure": {"cell": {"a": 6.77, "b": 3.65, "c": 6.103, "beta": 96.04}, "sites": [["Lu", "2a", 0, 0, 0], ["Y", "2a", 0.3635, 0, 0.457], ["O", "2a", 0.0346, 0, 0.3693], ["O", "2a", 0.327, 0, 0.0773], ["O", "2a", 0.5872, 0, 0.7842], ["O", "2a", 0.7745, 0, 0.6817]], "relaxed_in": "r²SCAN", "starting_structure": "a calculated one from the Alexandria database"}, "values": {"band_gap_eV": 6.6, "gap_type": "indirect, but nearly direct", "valence_top_at": "zone-boundary point k = (1, 0, 0)", "conduction_bottom_at": "zone-boundary point k = (0, 0, 0.5)", "least_direct_gap_eV": 6.7, "least_direct_gap_at": "zone-boundary point k = (1, 0, 0)", "numerical_error_eV": 0.27, "quasiparticle_weight_at_valence_top": 0.78, "quasiparticle_weight_at_conduction_bottom": 0.81, "gap_between_the_same_states_in_r²SCAN_eV": 4.41, "gap_between_the_same_states_with_bare_exchange_eV": null, "band_gap_with_spin_orbit_eV": 6.54, "valence_top_with_spin_orbit_at": "near k = (0.92, 0, 0.17)", "least_direct_gap_with_spin_orbit_eV": 6.64}, "ground_state": {"method": "r²SCAN", "program": "dft", "energy_above_hull_meV_per_atom": 17, "band_gap_eV": 4.37, "magnetic_order": "none"}, "notes_on_the_results": {"notes": ["In r²SCAN the conduction-band bottom is at a point near k = (0.96, 0, 0.09), where G₀W₀'s band is too near its own bottom to tell which is lower.", "On 75 k-points, with the screening and the empty bands cut off at 100 eV, G₀W₀'s gap is an unconverged 6.41 eV between the two states that form the edges with the basis correction, but before the bands mix. Extrapolating the mesh, from 32 and 75 points, changes that by 0.00 eV. The DFT code's own correction for the incomplete basis, taken from two further runs on that finer mesh, one without it and one with it and with the program's own choice of bands and screening cutoff, changes it by +0.35 eV. The self-energy's off-diagonal terms, which let the bands mix, are from one more run on that mesh, and change the gap by −0.16 eV. An edge lies between the mesh's points, where the correction is interpolated. The numerical error is about ±0.27 eV, mostly from the basis. The basis's share of that error isn't measured for this crystal, but is taken as 40% of the correction, and at least 0.25 eV. That of the mixing isn't estimated, and is left out.", "An edge lies at a k-point that only the coarser mesh has, so the gap with bare exchange isn't given.", "Where r²SCAN mixes Lu's filled 4f levels into the valence top, the off-diagonal terms can undo part of that and raise the top, though no second code has checked by how much.", "The weights Z, the gaps between the same states and any remark on the bands' order are for the states before they mix.", "The compact f levels of Lu converge very slowly with the basis in GW, so where they form a band edge, the gap rests on the DFT code's correction for that basis, and may be off by a few tenths of an eV. Its accuracy isn't established for Lu, where the error may be larger.", "The quasiparticle equation is linearised, but for the off-diagonal terms' effect, which is the difference between its roots with and without them. The weights Z are from the runs without the basis correction.", "The DFT code gives the quasiparticle levels and their correction for the basis, and our own scripts extrapolate them in k-points and interpolate them onto a denser mesh of k-points."]}, "run_times": {"this_property": ["G₀W₀@r²SCAN quasiparticle energies with their ground state, 2 runs (6 atoms, 200 bands, 100 eV screening cutoff): 61 s (32 k-points) and 2.7 min (75 k-points) on 4 vCPUs (Intel Xeon).", "r²SCAN single point with band energies, 2 runs (6 atoms, 128 k-points): 4 s (bands at 5 k-points) and 6 s (bands at 32 k-points) on 4 vCPUs (Intel Xeon).", "G₀W₀@r²SCAN quasiparticle energies without the basis correction, with their ground state (6 atoms, 75 k-points, 200 bands, 100 eV screening cutoff): 66 s on 4 vCPUs (Intel Xeon).", "G₀W₀@r²SCAN quasiparticle energies with the basis correction, with their ground state (6 atoms, 75 k-points, 163 bands, 101 eV screening cutoff): 71 s on 4 vCPUs (Intel Xeon).", "G₀W₀@r²SCAN quasiparticle energies with the basis correction and off-diagonal terms, with their ground state (6 atoms, 75 k-points, 163 bands, 101 eV screening cutoff): 82 s on 4 vCPUs (Intel Xeon).", "r²SCAN+SOC single point with band energies (6 atoms, 128 k-points, with a search for the band edges over many further k-points): 8 s on 16 vCPUs (Intel Xeon).", "Together these used 32 vCPU-minutes."]}}